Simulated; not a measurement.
{"formula": "Na4CP2O7·2H2O", "space_group": "P-4", "property": "band gap under pressure", "method": {"name": "r²SCAN+rVV10, from cells of slightly less and more volume with the shape and atoms relaxed, at 0 K", "program": "dft", "known_error": "In our tests of r²SCAN on nine mostly stiff crystals without moments, the gap's dE/d ln V was on average 1.0 eV from the measured one and its dE/dP 7 meV per GPa, though a soft crystal's error per GPa can be many times that."}, "notes": ["The remaining notes are on the crystal's structure and ground state.", "The gap in r²SCAN+rVV10 is typically 20 to 30% too narrow, by our tests."], "caution": "Some of these results are doubtful; see the notes after them.", "values": {"gap_slope_with_pressure_meV_per_GPa": -4.9, "gap_slope_with_log_volume_eV": 0.21, "least_direct_gap_slope_with_log_volume_eV": 0.25, "hydrostatic_bulk_modulus_GPa": 41.6}, "structure": {"cell": {"a": 8.367, "c": 6.361}, "sites": [["Na", "4h", 0.0335, 0.3022, 0.1423], ["Na", "4h", 0.3176, 0.5739, 0.303], ["H", "4h", 0.071, 0.1823, 0.6994], ["H", "4h", 0.1495, 0.8243, 0.5018], ["C", "2g", 0, 0.5, 0.6437], ["P", "4h", 0.1699, 0.5924, 0.7929], ["O", "2g", 0, 0.5, 0.4499], ["O", "4h", 0.1111, 0.7672, 0.804], ["O", "4h", 0.158, 0.8198, 0.3494], ["O", "4h", 0.1749, 0.5137, 0.0073], ["O", "4h", 0.3195, 0.5726, 0.6631]], "relaxed_in": "r²SCAN+rVV10", "starting_structure": "a measured one from the Crystallography Open Database"}, "ground_state": {"method": "r²SCAN+rVV10", "program": "dft", "energy_above_hull_meV_per_atom": 146, "band_gap_eV": 2.53, "magnetic_order": "none"}, "notes_on_the_results": {"notes": ["With 2% less and more volume (steps of 0.02 in ln V), and the shape and atoms relaxed, the pressure changes by +0.86 and −0.80 GPa, which is a bulk modulus of 41.6 GPa. Each 1% of volume changes a by 0.38% and c by 0.25%.", "The r²SCAN+rVV10 gap changes by −5 meV when squeezed and by +4 meV when stretched, so dE/d ln V is 0.21 eV and dE/dP is −4.9 meV per GPa.", "The least direct gap changes by −6 meV when squeezed and by +5 meV when stretched, so its dE/d ln V is 0.25 eV and its dE/dP is −6.1 meV per GPa.", "A slope of under 1 eV in the volume is within the method's error, so even its sign is unsure."]}, "run_times": {"this_property": ["r²SCAN+rVV10 relaxation in a fixed cell, 5 runs (40 atoms, 96 k-points): from 41 s (2 steps) to 86 s (7 steps) on 16 vCPUs (Intel Xeon), summing to 5.1 min.", "r²SCAN+rVV10 single point with band energies, 3 runs (40 atoms, 24 k-points, bands at 34 k-points): 21 to 43 s each on 16 vCPUs (Intel Xeon), summing to 89 s.", "Together these used 1.8 vCPU-hours."]}}